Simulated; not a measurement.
{"formula": "Sc4NiIn12", "space_group": "Im-3m", "property": "optical response and colour of a metal", "method": {"name": "r²SCAN", "program": "dft", "known_error": "In our tests on 21 metals, its reflectance near 633 nm missed the measured one by 4 percentage points in the median, but by 19 to 28 in copper, TiN and AuAl₂, and in an earlier test by 38 in VN."}, "notes": ["The spectrum is that of independent particles, without local fields or spin–orbit coupling. The free electrons' damping isn't calculated, but taken as 0.1 eV. The transitions between bands are smeared by 0.1 eV, and their lifetimes, which would smooth peaks and dips, are left out.", "A reflectance is a flat surface's at normal incidence, and the colour is that of its mirror reflection in daylight. They and ε are means over polarisations. The film is free-standing and has that mean ε, and the sunlight is AM1.5G. The sphere is far smaller than the wavelength, and a value for a range is a mean over photon energy. The dip is the lowest clear local minimum from 390 to 750 nm, and its place is only rough.", "The lowest plasmon is taken as the first energy at which ε₁ rises through zero with an ε₂ under 2, or under 5 if that zero is sharp. The strongest peak of energy loss can lie far higher. Over 8 eV ε₁ often grazes zero, so the plasmon can be many eV wide, and another zero could have counted. Its energy hasn't been tested against measurement."], "structure": {"cell": {"a": 9.098}, "sites": [["Sc", "8c", 0.25, 0.25, 0.25], ["Ni", "2a", 0, 0, 0], ["In", "12d", 0.25, 0, 0.5], ["In", "12e", 0.2748, 0, 0]], "relaxed_in": "r²SCAN", "starting_structure": "a guess, made by putting other elements into a known structure and scaling its cell"}, "values": {"unscreened_plasma_energy_of_free_electrons_eV": 3.07, "lowest_plasmon_eV": 12.2, "interband_onset_eV": null, "reflectance_percent": {"450 nm": 61, "550 nm": 62, "633 nm": 64, "650 nm": 64}, "permittivity_at_633_nm": {"ε1": -7.5, "ε2": 28}, "dip_in_reflectance": {"wavelength_nm": 390, "reflectance_percent": 56}, "interband_ε2": {"0.5 eV": 115, "0.75 eV": 75, "1 eV": 52, "1.25 eV": 37, "1.5 eV": 33, "2 eV": 27, "3 eV": 16, "5 eV": 7.3}, "plasmonic_quality_−ε1/ε2_at_633_nm": 0.27, "colour_CIELAB": {"L*": 83, "a*": 1, "b*": 2, "C*": 2}, "sunlight_absorbed_by_an_opaque_piece_percent": 34, "daylight_through_a_10_nm_film_percent": 17, "absorption_of_a_small_sphere_in_water_um2_per_um3": {"400 to 700 nm": 12, "700 to 1350 nm": 3.8}, "mean_interband_ε2_from_800_to_2500_nm": 58}, "ground_state": {"method": "r²SCAN", "program": "dft", "energy_above_hull_meV_per_atom": 62, "magnetic_order": "none"}, "notes_on_the_results": {"notes": ["With the transitions between bands, the lowest plasmon lies at 12.20 eV, where the mean ε₁ rises through zero and ε₂, with the free electrons' part, is 0.16.", "The mean ε₂ of the transitions between bands is already over 1 at 0.3 eV, the lowest energy that is looked at, so no onset is given. A clear window, in which it stays under 1 just above the plasmon, is looked for only where the plasmon lies under 5 eV.", "The absorption of a small sphere of it in water has no strong, clear peak between 0.5 and 5 eV, but rises to 53 μm² per μm³ by 5 eV. The sphere's plasmon needs ε₁ near −3.5 and a small ε₂."]}, "run_times": {"this_property": ["r²SCAN single point with independent-particle optics (17 atoms, 6×6×6 k-mesh, 241 bands, k·p interpolation between the k-points): 2.0 min on 4 vCPUs (Intel Xeon)."]}}